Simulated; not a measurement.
{"property": "core-level binding energies and their shifts (XPS)", "surface": "bare Rh(111)", "species": "H2S (hydrogen sulfide), after a reaction on the surface. It is split into S (bonded to the surface's Rh) and 2 × H (bonded to the surface's Rh). Within the adsorbate 2 S–H bonds opened.", "structure_from": "r²SCAN+rVV10 in our DFT code relaxed it, after a search with a learned potential. That search was for the whole adsorbate and met this product on the way, so other products may lie lower, and the barrier to it wasn't calculated. In that functional it lies at -3.65 eV from the clean slab and the free adsorbate.", "series": ["Core levels of the products of the adsorption of the hydrides of Si, P, S and Cl on bare Rh(111), changing the element", "Core levels of the products of the adsorption of the hydrides of group 16 on bare Rh(111), changing the element", "Core levels of the products of the adsorption of H2S and the thiols, RSH, on bare Rh(111), changing the group R", "Core levels of the products of the adsorption of H2S on the close-packed faces of bare metals, changing the metal"], "slab": "The slab was cut from the bulk crystal, with 4 atomic layers. The lowest 2 are held at the bulk's places. Here its cell has 64 Rh, S and 2 H in all, on 0.99 nm², which makes 1.01 of the added species per nm².", "definition": "A binding energy is the energy that takes one electron out of that atom's core shell, with the other electrons relaxed and the nuclei held, as in the main line of an X-ray photoelectron spectrum (XPS). It counts from the Fermi level. For a shift from a gas, the clean face's work function is added. A shift is this line less the other, so that a positive one is a higher binding energy. Its initial-state part is the change in the depth of the shell's Kohn–Sham level without a hole, and its final-state part is the rest, which is negative where the hole is better screened. Satellites, multiplets and vibrations are left out.", "method": "Plane-wave PAW DFT in VASP 6.6.1, in r²SCAN, RPBE and PBEsol, all on that one structure, with a cutoff of 450 eV, real-space projectors, Gaussian smearing of 0.15 eV, a Γ-centred 3×3 mesh, and the Coulomb kernel cut off across the vacuum. The PAW files are Rh, S_GW and H. Each energy is the difference of two self-consistent total energies, with and without the hole (ΔSCF). The hole is spherical and has no spin, and the rest of the core is frozen. The runs have no spin. The electron goes to the Fermi level. Our own classical correction, for a charge and its mirror image with the calculated dipole, takes out the repulsion of the hole's periodic images. Charges are Bader's, from critic2, and count the hole's own. They're only a rough guide to a shift, since a hole makes its atom's basin swell, and the border between two atoms of one element moves easily. So a species' gain of Bader electrons overstates what the hole draws from the slab, most of all where its atom is bonded to the surface. A bond here is a distance within about 0.4 Å of the sum of two covalent radii.", "scale": "The calculation gives only differences, so each functional is made to match one measured line of each element, which no shift depends on: S 2p3/2 at 170.2 eV in H2S gas (as given by Jolly, 1980); Rh 3d5/2 at 307.2 eV from the Fermi level in rhodium (as given by the X-Ray Data Booklet).", "known_errors": "Our lab check was on faces of metals, clean and with atoms or small molecules. r²SCAN missed 19 measured shifts of the substrate's own top atoms by 0.07 eV on average, or 20% of their mean size (RPBE by 0.06 eV and PBEsol by 0.06 eV), and by 0.1 at most, and had the right sign in 15 of the 15 of 0.2 eV or more. It missed 34 binding energies by 0.20 eV on average, or 0.05% (RPBE by 0.26 eV and PBEsol by 0.27 eV), and by 0.7 at most. In a change of those from one species or surface to another it missed by 0.29 eV, or 23% of the changes' mean size. That met our own marks. On the molecules by which we chose the PAW files, r²SCAN's shifts differed on average from those of all-electron PySCF, whose whole core relaxes, by 0.29 eV for S (6%; 6 molecules; 0.05 eV in the final-state part alone). No all-electron calculation has tested the frozen core of Rh. In tests on Al, Cu or Ru, a line moved by 0.02 eV on average and 0.07 at most with the holes twice as far apart, at the same coverage (6 holes, in PBEsol); by 0.01 eV on average and 0.02 at most with a finer k-mesh (6 holes, in PBEsol); by 0.04 eV on average and 0.14 at most with a cutoff of 600 eV and exact projectors (6 holes, in r²SCAN). At the top of a tall species the holes' distance moved one by 0.11 eV. No thicker slab of a metal was tested. No shift of a surface species from a free molecule was checked against measurements, and such a one also has the error of the face's vacuum level. The lines are for this coverage, and include the field of the species in the other cells. In three PBEsol tests outside metals, a quarter of the coverage moved a line by 0.14 to 0.37 eV, or 14 to 27% of the species' change to the vacuum level. A line also depends on its structure: bonds 0.02 Å shorter moved one molecule's Hf 4f by 0.22 eV.", "substrate": {"about": "Its own lines are of a hole in a supercell of 64 atoms of the bulk crystal, at the slab's calculated lattice. The scales' crystals have lattices of their own, so even a pure metal's line can differ a little from the one that sets its scale.", "binding_energy_eV": {"Rh 3d5/2": {"r²SCAN": 307.22, "RPBE": 307.22, "PBEsol": 307.22}}, "clean_face's_work_function_eV": {"r²SCAN": 5.14, "RPBE": 4.97, "PBEsol": 5.29}, "work_function_with_the_species_in_r²SCAN_eV": 5.2}, "lines": [{"line": "S 2p3/2", "atom": "S1", "which_is": "S, bonded to 3 Rh of the surface", "atoms_like_it_with_itself": 1, "bond_lengths_ang": {"surface Rh": [2.22, 2.24, 2.24]}, "height_over_the_clean_face's_outermost_heavy_atom_ang": 1.7, "binding_energy_eV": {"r²SCAN": 161.64, "RPBE": 161.75, "PBEsol": 161.85}, "shifts": [{"from": "free H2S's S bonded to 2 H", "eV": {"r²SCAN": -3.43, "RPBE": -3.49, "PBEsol": -3.06}, "initial-state_part_in_r²SCAN_eV": 1.36, "final-state_part_in_r²SCAN_eV": -4.79}], "in_r²SCAN": {"bader_charge_without_and_with_the_hole_e": [-0.22, -0.31], "species'_gain_of_bader_electrons_with_the_hole": 1.09, "correction_for_the_hole's_images_already_included_eV": 0.0}}, {"line": "Rh 3d5/2", "atom": "Rh2", "which_is": "surface Rh bonded to H and 9 Rh, and to S of the species", "atoms_like_it_with_itself": 2, "bond_lengths_ang": {"H": [1.82], "Rh": "2.70 to 2.76", "species S": [2.24]}, "height_over_the_clean_face's_outermost_heavy_atom_ang": 0.1, "binding_energy_eV": {"r²SCAN": 307.14, "RPBE": 307.12, "PBEsol": 307.1}, "shifts": [{"from": "the substrate's own line", "eV": {"r²SCAN": -0.08, "RPBE": -0.1, "PBEsol": -0.12}, "initial-state_part_in_r²SCAN_eV": -0.25, "final-state_part_in_r²SCAN_eV": 0.17}], "in_r²SCAN": {"bader_charge_without_and_with_the_hole_e": [0.07, -0.05], "correction_for_the_hole's_images_already_included_eV": 0.0}}, {"line": "Rh 3d5/2", "atom": "Rh3", "which_is": "surface Rh bonded to H and 9 Rh", "atoms_like_it_with_itself": 4, "bond_lengths_ang": {"H": [1.84], "Rh": "2.63 to 2.74"}, "height_over_the_clean_face's_outermost_heavy_atom_ang": 0.0, "binding_energy_eV": {"r²SCAN": 306.82, "RPBE": 306.81, "PBEsol": 306.8}, "shifts": [{"from": "the substrate's own line", "eV": {"r²SCAN": -0.4, "RPBE": -0.41, "PBEsol": -0.41}, "initial-state_part_in_r²SCAN_eV": -0.45, "final-state_part_in_r²SCAN_eV": 0.05}], "in_r²SCAN": {"bader_charge_without_and_with_the_hole_e": [0.0, -0.12], "correction_for_the_hole's_images_already_included_eV": 0.0}}, {"line": "Rh 3d5/2", "atom": "Rh4", "which_is": "surface Rh bonded to 9 Rh, and to S of the species", "atoms_like_it_with_itself": 1, "bond_lengths_ang": {"Rh": "2.63 to 2.75", "species S": [2.22]}, "height_over_the_clean_face's_outermost_heavy_atom_ang": 0.1, "binding_energy_eV": {"r²SCAN": 307.15, "RPBE": 307.13, "PBEsol": 307.11}, "shifts": [{"from": "the substrate's own line", "eV": {"r²SCAN": -0.07, "RPBE": -0.09, "PBEsol": -0.11}, "initial-state_part_in_r²SCAN_eV": -0.24, "final-state_part_in_r²SCAN_eV": 0.17}], "in_r²SCAN": {"bader_charge_without_and_with_the_hole_e": [0.02, -0.1], "correction_for_the_hole's_images_already_included_eV": 0.0}}], "agreement_of_the_functionals": {"shifts_whose_sign_they_agree_on": 2, "shifts_whose_sign_they_disagree_on": 0, "other_shifts_within_0.1_eV_of_zero_in_one_or_more": 2, "their_mean_span": "0.13 eV, or 13% of the shifts' mean size"}, "clean_face's_top_atoms'_binding_energies_in_r²SCAN_eV": ["Rh bonded to 9 Rh, 0.0 Å deep: 306.79", "Rh bonded to 12 Rh, 2.2 Å deep: 307.41"], "structure": {"about": "In Å, with z along the outward normal. The atoms with lines are numbered, and the rest of the species and the slab's nearest atoms follow.", "cell_ang": [[10.714, 0.0, 0.0], [-5.357, 9.279, 0.0], [0.0, 0.0, 19.0]], "atoms": ["S1 0.00 0.00 0.00", "Rh2 -0.07 1.60 -1.57", "Rh3 3.91 -5.35 -1.67", "Rh4 1.32 -0.76 -1.62", "H -0.07 3.19 -0.68", "Rh -1.42 -0.74 -1.57", "Rh 2.62 -3.06 -1.70", "Rh 3.95 -0.74 -1.70", "Rh 2.62 -4.60 -3.86", "Rh 1.27 -5.37 -1.71", "Rh 5.27 -3.04 -1.70", "Rh 3.96 -6.93 -3.84", "Rh 5.29 -4.60 -3.85", "Rh 2.56 -7.66 -1.70", "Rh 1.27 -2.27 -3.85", "Rh 2.60 0.04 -3.85", "Rh 1.30 3.93 -1.68", "Rh -0.05 -3.10 -1.70", "Rh 2.66 1.60 -1.70", "Rh 1.26 2.35 -3.83", "Rh -0.07 0.04 -3.85", "H -2.80 -1.53 -0.68"]}, "run_times": ["the ground state of a slab in VASP, in PBEsol and then RPBE and then r²SCAN (67 atoms): 1,004 s on 16 vCPUs (Intel Xeon).", "a core hole of a slab in VASP, in PBEsol and then RPBE and then r²SCAN, 4 runs (67 atoms): 1,917 to 2,431 s each on 16 vCPUs (AMD EPYC)."]}